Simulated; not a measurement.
{"formula": "BaFe2Se3", "space_group": "Pm", "property": "surface energy and band edges", "of": {"face": "(2 0 -1)", "terminations": ["Se, with Se at 1.09 Å and 2 Fe at 1.86 Å beneath it as cut", "Se, with Se at 1.37 Å and 2 Fe at 1.96 Å beneath it as cut"]}, "method": {"name": "r²SCAN+rVV10 on a slab, with HSE06 for the band edges that are marked so", "program": "dft"}, "notes": ["The cut isn't flat, but goes round some atoms.", "The cut breaks 14.9 Ba–Se (3.31 to 3.64 Å) bonds per nm², besides 2.5 Ba–Se (4.01 to 4.02 Å) contacts, for the two new faces together.", "The slab's two sides differ, so its energy and stress are their means, and any pair of numbers is in the order of the terminations.", "The slab is bare and stoichiometric. A learned potential (PET-OMat) chose its cut and starting positions, from which r²SCAN+rVV10 relaxed it, with its middle held.", "The remaining notes are on the crystal's structure and ground state.", "r²SCAN's large moments can open a gap in a chalcogenide or pnictide of Fe, Co or Ni that is really a metal, as FeSe is, though a real gap may also be over twice as wide.", "r²SCAN+rVV10 can choose the wrong magnetic order, or give one to a crystal that really has none."], "caution": "Some of these results are doubtful; see the notes after them.", "values": {"mean_surface_energy_J_per_m2": null, "ionisation_energy_eV": null, "electron_affinity_eV": null}, "structure": {"cell": {"a": 7.526, "b": 5.403, "c": 7.591, "beta": 106.54}, "sites": [["Ba", "1a", 0, 0, 0], ["Ba", "1b", 0.3607, 0.5, 0.6459], ["Fe", "2c", 0.5244, 0.234, 0.2003], ["Fe", "2c", 0.8362, 0.2366, 0.457], ["Se", "1a", 0.102, 0, 0.4536], ["Se", "1a", 0.4504, 0, 0.9199], ["Se", "1a", 0.5674, 0, 0.4957], ["Se", "1b", 0.2673, 0.5, 0.1927], ["Se", "1b", 0.7815, 0.5, 0.1848], ["Se", "1b", 0.912, 0.5, 0.7267]], "relaxed_in": "r²SCAN+rVV10", "starting_structure": "a calculated one from the Materials Project", "slab": {"atoms": 120, "thickness_A": 18.4, "surface_cell": {"a": 10.81, "b": 14.9, "gamma": 90.0}}}, "ground_state": {"method": "r²SCAN+rVV10", "program": "dft", "energy_above_hull_meV_per_atom": 0, "magnetic_order": "antiferromagnetic"}, "notes_on_the_results": {"notes": ["The slab, or the cell that it's set against, may not have kept the crystal's state of spins and orbitals, since the slab has under a quarter of that cell's gap. So its figures are unreliable, and none is given as a value.", "The remaining notes are on the crystal's structure and ground state.", "The crystal's relaxation began in space group Cmcm with 12 atoms in the primitive cell, and didn't keep that symmetry."], "on_the_method": {"known_error": "None applies, since it gives no value."}}, "run_times": {"this_property": ["The learned potential PET-OMat, first guess at the structure, which DFT may not use (24 atoms): 12 s on 4 vCPUs (AMD EPYC).", "The learned potential PET-OMat, screening and relaxations of candidate slabs, 5 runs (at most 96 atoms): from 75 s (1 face) to 3.2 min (13 faces) on 16 vCPUs, summing to 9.4 min.", "r²SCAN+rVV10 single point, 16 runs (spin-polarised): from 23 s (24 atoms, 54 k-points) to 8.2 min (24 atoms, 360 k-points) on 16 vCPUs, summing to 51 min.", "r²SCAN+rVV10 single point, 2 runs (24 atoms, spin-polarised): 2.2 min (80 k-points) and 2.4 min (60 k-points) on 4 vCPUs (AMD EPYC).", "r²SCAN+rVV10 single point, 2 runs (120 atoms, spin-polarised, cell with vacuum): 5.0 min (20 k-points) and 7.6 min (25 k-points) on 32 vCPUs.", "r²SCAN+rVV10 relaxation in a fixed cell (48 atoms, 9 k-points, spin-polarised, cell with vacuum, 6 steps): 7 s on one H100 GPU.", "r²SCAN+rVV10 relaxation in a fixed cell, 2 runs (72 atoms, spin-polarised, cell with vacuum): 3.4 min (9 k-points, 6 steps) and 5.3 min (6 k-points, 7 steps) on 16 vCPUs (AMD EPYC).", "r²SCAN+rVV10 relaxation in a fixed cell (120 atoms, 6 k-points, spin-polarised, cell with vacuum, 6 steps): 7.7 min on 32 vCPUs (AMD EPYC).", "r²SCAN+rVV10 single point with band energies, 4 runs (spin-polarised): from 17 s (24 atoms, 12 k-points, bands at 1 k-point) to 20 min (120 atoms, 6 k-points, bands at 12 k-points, cell with vacuum) on 16 vCPUs (AMD EPYC), summing to 25 min.", "HSE06 single point with band energies (24 atoms, 12 k-points, bands at 3 k-points, spin-polarised): 2.1 min on 32 vCPUs (AMD EPYC).", "HSE06 single point (48 atoms, 4 k-points, spin-polarised, cell with vacuum): 3.1 h on 32 vCPUs (AMD EPYC).", "HSE06 single point (72 atoms, 4 k-points, spin-polarised, cell with vacuum): 40 min on 32 vCPUs (Intel Xeon).", "Together these used 156 vCPU-hours and 7 s of an H100.", "These runs were for 5 cuts of its faces together."]}}